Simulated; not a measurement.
{"formula": "SnSeS", "space_group": "P3m1", "property": "point defect", "of": {"defect": "F on Se's site"}, "method": {"name": "DD-RSH-CAM supercell at one k-point, with the atoms held where r²SCAN+rVV10 left them after a search in PBEsol, and corrected for its size", "program": "VASP 6.6.1, with our DFT code for the band gap and the permittivities, and pydefect 0.10.1 for the correction", "known_error": "Seventeen donors' levels were 0.19 eV from measured ones on average, but the six deeper than 0.1 eV were 0.4 off and the worst 1.7."}, "notes": ["Charges from +1 to −1 were calculated, in a supercell of 54 atoms whose images lie 11.2 Å apart. There, at one mean-value k-point, away from Γ, VASP relaxed ten defect structures with PBEsol, and then, with r²SCAN+rVV10, the best at each charge that the defect held. A relaxation stops, often at its first step in the second functional, once it is predicted to gain under 4 meV more in the first or 8 meV in the second, and that gain is counted. One that runs out of steps may have up to 50 meV left. The size correction (after Kumagai and Oba) uses a static permittivity of 6.7 to 19.0 by axis.", "The remaining notes are on the crystal's structure and ground state.", "The gap in r²SCAN+rVV10 is typically 20 to 30% too narrow, by our tests.", "With spin–orbit coupling a gap in r²SCAN+rVV10 is usually too narrow, so it needn't be nearer the real one than the gap without."], "caution": "Some of these results are doubtful; see the notes after them.", "values": {"stable_charges": null, "transition_levels": null}, "structure": {"cell": {"a": 3.744, "c": 6.097}, "sites": [["Sn", "1a", 0, 0, 0], ["Se", "1b", "1/3", "2/3", 0.2611], ["S", "1c", "2/3", "1/3", 0.7624]], "relaxed_in": "r²SCAN+rVV10", "starting_structure": "a calculated one from the Materials Project"}, "ground_state": {"method": "r²SCAN+rVV10", "program": "our DFT code", "energy_above_hull_meV_per_atom": 14, "magnetic_order": "none"}, "notes_on_the_results": {"notes": ["VASP then ran DD-RSH-CAM on three of the defect's structures and on the perfect cell, with the atoms held. Those are the states that were stable in r²SCAN or might become so, and the hybrid hasn't tested any other charge. The valence-band top is the perfect cell's highest level, moved by r²SCAN's step from its k-point to the true top, and the gap of 1.9 eV is DD-RSH-CAM's by our DFT code. These values leave out spin–orbit coupling, which narrows the ground state's gap by 0.12 eV. DD-RSH-CAM's share of exact exchange falls from 100% at short range to 13% at long range, which is the inverse of the crystal's electronic permittivity, and is half way between at 0.4 Å.", "Its levels in DD-RSH-CAM aren't settled, since at a charge of 0 a carrier has a wide orbital, which in so small a cell gains up to 0.2 eV too much by exchange with itself.", "Counting from the valence-band top, the study from r²SCAN+rVV10's energies, in HSE06's gap of 1.6 eV, has (+1/0) not settled.", "These further numbers aren't settled. By DD-RSH-CAM's own states, at +1, 0 and −1, (+1/0) lies 0.06 eV below the conduction-band bottom. The energy of an electron in a wide orbital depends on the cell. At its one k-point, the perfect crystal's lowest empty level lies 0.39 eV above the conduction-band bottom, and the electron gains up to 0.21 eV by exchange with itself.", "The remaining notes are on the crystal's structure and ground state.", "Another structure of this formula, one from OQMD in space group Pmn2_1, lies 9 meV per atom below the crystal."]}, "run_times": {"this_property": ["Our DFT code, r²SCAN DFPT permittivity and Born charges with their ground state (3 atoms, 243 k-points, further k-points of its own for the field's response): 26 s on 4 vCPUs (Intel Xeon).", "Our DFT code, RPA@r²SCAN dielectric matrix at one q-point with its ground state (3 atoms, 9 k-points, 664 empty bands, 150 eV screening cutoff): 12 s on 4 vCPUs (Intel Xeon).", "Our DFT code, DD-RSH-CAM single point (3 atoms, 243 k-points): 24 s on 16 vCPUs (Intel Xeon).", "Our DFT code, DD-RSH-CAM's screened stand-in single point with band energies (3 atoms, 243 k-points, bands at 5 k-points): 38 s on 16 vCPUs (Intel Xeon).", "Our DFT code, r²SCAN single point, 2 runs (3 atoms): 6 s (144 k-points) and 11 s (600 k-points) on 4 vCPUs (AMD EPYC).", "Our DFT code, r²SCAN single point with band energies, 3 runs (3 atoms, 144 k-points): from 6 s (bands at 35 k-points) to 8 s (bands at 127 k-points) on 4 vCPUs (AMD EPYC), summing to 20 s.", "Our DFT code, HSE06 single point with band energies (3 atoms, 243 k-points, bands at 5 k-points): 41 s on 16 vCPUs (Intel Xeon).", "Our DFT code, r²SCAN single point with band energies (3 atoms, 288 k-points, bands at 4 k-points): 4 s on 4 vCPUs (Intel Xeon).", "Our DFT code, r²SCAN DFPT Γ-point phonons, permittivity and Born charges with their ground state (3 atoms, 243 k-points, further k-points of its own for the field's response): 44 s on 4 vCPUs (Intel Xeon).", "pydefect, finite-size charge corrections, 18 runs: 2 to 3 s each on 4 vCPUs, summing to 44 s.", "Its runs, timed or not, include those on the perfect crystal, and the semilocal search for the defect's structures."]}}